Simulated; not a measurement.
{"formula": "NiCu2Zn", "space_group": "P4/mmm", "property": "surface energy and work function", "of": {"face": "(0 0 1)", "terminations": ["NiZn, with 2 Cu at 1.83 Å beneath it as cut", "2 Cu, with NiZn at 1.83 Å beneath it as cut"]}, "method": {"name": "r²SCAN on a slab", "program": "dft", "known_error": "In our r²SCAN tests, work functions were 0.2 eV too low on average and up to 0.7 (37 faces of 16 crystals), and five elements' mean surface energies within 21% of measurement; compounds' are untested."}, "notes": ["The slab has no spin, so any moment that Ni would take up at the face is left out.", "The surface stress is rough: in our test on one face of a metal, it went from 0.8 to 1.9 N/m with the mesh and the thickness.", "The cut breaks 31.9 Cu–Zn (2.55 Å) and 31.9 Ni–Cu (2.55 Å) bonds per nm², for the two new faces together.", "The slab's two sides differ, so its energy and stress are their means, and any pair of numbers is in the order of the terminations.", "The slab is bare and stoichiometric. A learned potential (PET-OMat) chose its cut and starting positions, from which r²SCAN relaxed it, with its middle held. A reconstruction may have been missed, and no other thickness was tried."], "values": {"mean_surface_energy_J_per_m2": 1.81, "work_function_eV": [4.54, 4.41], "mean_tensile_surface_stress_averaged_over_directions_N_per_m": 1.5, "outer_atoms_move_out_from_slab_middle_A": [{"Ni": -0.15, "Zn": 0.06}, {"Cu": -0.07}]}, "structure": {"cell": {"a": 3.543, "c": 3.665}, "sites": [["Ni", "1a", 0, 0, 0], ["Cu", "2e", 0, 0.5, 0.5], ["Zn", "1c", 0.5, 0.5, 0]], "relaxed_in": "r²SCAN", "starting_structure": "a measured one from the Crystallography Open Database", "slab": {"atoms": 16, "thickness_A": 14.7, "surface_cell": {"a": 3.54, "b": 3.54, "gamma": 90.0}}}, "ground_state": {"method": "r²SCAN", "program": "dft", "energy_above_hull_meV_per_atom": 6, "magnetic_order": "none"}, "run_times": {"this_property": ["The learned potential PET-OMat, first guess at the structure, which DFT may not use (4 atoms): 15 s on 4 vCPUs (Intel Xeon).", "The learned potential PET-OMat, screening and relaxations of candidate slabs, 3 runs (at most 112 atoms): from 18 s (1 face) to 76 s (13 faces) on 16 vCPUs (Intel Xeon), summing to 1.9 min.", "r²SCAN relaxation in a fixed cell, 3 runs (cell with vacuum, 4 steps): from 20 s (16 atoms, 121 k-points) to 35 s (28 atoms, 64 k-points) on 16 vCPUs (AMD EPYC), summing to 84 s.", "r²SCAN single point, 2 runs (cell with vacuum): 27 s (16 atoms, 240 k-points) and 38 s (28 atoms, 121 k-points) on 16 vCPUs (AMD EPYC).", "r²SCAN single point, 4 runs: from 14 s (4 atoms, 4,608 k-points) to 48 s (4 atoms, 3,872 k-points) on 4 vCPUs (AMD EPYC), summing to 2.1 min.", "Together these used 80 vCPU-minutes.", "These runs were for 3 cuts of its faces together."]}}